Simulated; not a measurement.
{"formula": "Fe6CoPd", "space_group": "R-3m", "property": "optical response and colour of a metal", "method": {"name": "r²SCAN", "program": "dft", "known_error": "In our tests on 21 metals, its reflectance near 633 nm missed the measured one by 4 percentage points in the median, but by 19 to 28 in copper, TiN and AuAl₂, and in an earlier test by 38 in VN."}, "notes": ["The spectrum is that of independent particles, without local fields or spin–orbit coupling. The free electrons' damping isn't calculated, but taken as 0.1 eV. The transitions between bands are smeared by 0.1 eV, and their lifetimes, which would smooth peaks and dips, are left out.", "A reflectance is a flat surface's at normal incidence, and the colour is that of its mirror reflection in daylight. They and ε are means over polarisations. The film is free-standing and has that mean ε, and the sunlight is AM1.5G. The sphere is far smaller than the wavelength, and a value for a range is a mean over photon energy. The dip is the lowest clear local minimum from 390 to 750 nm, and its place is only rough.", "These are the figures of the magnetic order that is given, and can change much with that order. The plasma energy and colour can be far off if the moments are false.", "The lowest plasmon is taken as the first energy at which ε₁ rises through zero with an ε₂ under 2, or under 5 if that zero is sharp. The strongest peak of energy loss can lie far higher. Over 8 eV ε₁ often grazes zero, so the plasmon can be many eV wide, and another zero could have counted. Its energy hasn't been tested against measurement.", "The remaining notes are on the crystal's structure and ground state.", "r²SCAN puts the magnetic metals Cr, Fe and Co too low in energy beside many of their compounds, so one that has been made can seem unstable, most of all where that element is among its competing phases.", "r²SCAN can give a metal moments that are too large, or that the real one lacks, and can choose the wrong order."], "values": {"unscreened_plasma_energy_of_free_electrons_eV": 5.83, "polarisation_of_plasmon_and_onset": "none, as they are those of the mean ε", "lowest_plasmon_eV": 8.63, "interband_onset_eV": null, "reflectance_percent": {"450 nm": 52, "550 nm": 59, "633 nm": 58, "650 nm": 58}, "permittivity_at_633_nm": {"ε1": -4.0, "ε2": 21}, "dip_in_reflectance": {"wavelength_nm": 430, "reflectance_percent": 49}, "interband_ε2": {"0.5 eV": 38, "0.75 eV": 57, "1 eV": 44, "1.25 eV": 29, "1.5 eV": 24, "2 eV": 20, "3 eV": 15, "5 eV": 5.6}, "plasmonic_quality_−ε1/ε2_at_633_nm": 0.19, "colour_CIELAB": {"L*": 81, "a*": -3, "b*": 5, "C*": 6}, "sunlight_absorbed_by_an_opaque_piece_percent": 35, "daylight_through_a_10_nm_film_percent": 22, "width_of_hyperbolic_range_eV": 0.0, "absorption_of_a_small_sphere_in_water_um2_per_um3": {"400 to 700 nm": 16, "700 to 1350 nm": 4.6}, "mean_interband_ε2_from_800_to_2500_nm": 39}, "structure": {"cell": {"a": 4.096, "c": 20.116}, "sites": [["Fe", "6c", 0, 0, 0.1206], ["Fe", "6c", 0, 0, 0.2503], ["Fe", "6c", 0, 0, 0.3713], ["Co", "3a", 0, 0, 0], ["Pd", "3b", 0, 0, 0.5]], "relaxed_in": "r²SCAN", "starting_structure": "a calculated one from the Alexandria database"}, "ground_state": {"method": "r²SCAN", "program": "dft", "energy_above_hull_meV_per_atom": 46, "magnetic_order": "ferromagnetic"}, "notes_on_the_results": {"notes": ["The free electrons' plasma energy is 5.83 eV (5.8 across c and 5.9 along c). With the transitions between bands, the lowest plasmon lies at 8.63 eV, where the mean ε₁ rises through zero and ε₂, with the free electrons' part, is 2.1. With such a loss a zero counts only if its width is under a fifth of its energy, and this one's width is 1.53 eV.", "Up to 8 eV, the mean ε₂ of the transitions between bands has local peaks of 60 at 0.8 eV and 17 at 3.2 eV. It is already over 1 at 0.3 eV, the lowest energy that is looked at, so no onset is given. A clear window, in which it stays under 1 just above the plasmon, is looked for only where the plasmon lies under 5 eV.", "The absorption of a small sphere of it in water has no strong, clear peak between 0.5 and 5 eV, but rises to 95 μm² per μm³ by 5 eV. The sphere's plasmon needs ε₁ near −3.5 and a small ε₂."]}, "run_times": {"this_property": ["r²SCAN single point with independent-particle optics (8 atoms, 864 k-points, 149 bands, k·p interpolation between the k-points, spin-polarised): 14 min on 4 vCPUs (Intel Xeon)."]}}